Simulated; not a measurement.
{"formula": "CsSrH2F", "space_group": "P4/mmm", "property": "spin–orbit splittings at the band edges", "method": {"name": "r²SCAN with spin–orbit coupling", "program": "dft", "known_error": "In our tests on 11 semiconductors with no atom heavier than tellurium, r²SCAN's split-off energies were typically 5% under the measured ones (in Carrier and Wei, arXiv:cond-mat/0403409), while its gaps are usually too narrow, and its spin splittings have had only one test against measurement (Sakano et al., arXiv:1205.3005)."}, "notes": ["The bands, and so the gap, were made self-consistent with spin–orbit coupling, with no atom moved.", "The crystal has an inversion, which with time reversal keeps every level twofold, so no band's spins are split.", "The remaining notes are on the crystal's structure and ground state.", "The gap in r²SCAN is typically 20 to 30% too narrow, by our tests."], "values": {"r²SCAN_gap_without_the_coupling_eV": 3.18, "r²SCAN_gap_with_the_coupling_eV": 3.18, "valence_top_at": "M", "conduction_bottom_at": "M", "valence_spin_splitting_meV": 0, "valence_spin_splitting_coefficient_α_eV_Å": 0, "conduction_spin_splitting_meV": 0, "conduction_spin_splitting_coefficient_α_eV_Å": 0}, "structure": {"cell": {"a": 4.845, "c": 4.767}, "sites": [["Cs", "1a", 0, 0, 0], ["Sr", "1d", 0.5, 0.5, 0.5], ["H", "2e", 0, 0.5, 0.5], ["F", "1c", 0.5, 0.5, 0]], "relaxed_in": "r²SCAN", "starting_structure": "a calculated one from the Alexandria database"}, "ground_state": {"method": "r²SCAN", "program": "dft", "energy_above_hull_meV_per_atom": 30, "magnetic_order": "none"}, "notes_on_the_results": {"notes": ["Without the coupling, neither edge is a threefold level that lies clear of the other bands, so no split-off energy is given."]}, "run_times": {"this_property": ["r²SCAN+SOC single point with band energies (5 atoms, 5×5×5 k-mesh, with a search for the band edges over many further k-points): 5 s on 16 vCPUs (AMD EPYC)."]}}